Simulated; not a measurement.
{"formula": "Sr2GeSi2", "space_group": "C2/m", "property": "orbital make-up of the electronic states", "method": {"name": "r²SCAN, with Löwdin's projections of the states", "program": "our DFT code", "known_error": "In our tests on 61 crystals, our DFT code and VASP agreed within 0.05 eV on a centre and 1 point on a share nine times in ten, but another choice of orbitals often changes a share by 10 to 60% of itself, and typically moves a centre by 0.1 eV, or by 0.3 for an early metal's d and 0.7 for a metal's p."}, "notes": ["Our DFT code projects the states on free atoms' orbitals, made orthogonal by Löwdin's method, and our own script averages over energy, so counts and shares are approximate.", "A shell's centre is the mean energy of the middle 80% of its filled states, over all its element's atoms, and its marks are the means around their 10% and 90% points. Its count includes its share of the bonds, so a formally empty shell has one too.", "Energies are from the Fermi level, and states are counted down to −17 eV. A shell may have gaps between its marks, so its centre is a mean and needn't be a level. Weight in a distant band can pull a mark far out, and the centre too.", "Densities of states are of both spins, and are converged to about 5%, except beside narrow peaks and in dips. Those at the Fermi level are averaged over about 0.1 eV, so beside a steep edge they take in its tail.", "The rest of the states lies in shells that aren't named, such as most elements' outer s, or in no orbital, as between the atoms. Most metals' empty p shells aren't projected on, so their neighbours' counts and shares take in part of that weight.", "The empty d shell of Sr is projected on for the shares, and not for the counts.", "The d shell of Sr is wide enough to take in part of the neighbours' states, so its weight at the Fermi level can be too high."], "values": {"filled_shells": {"Ge 4s": {"electrons_per_atom": 1.5, "centre_eV": -8.84, "lower_mark_eV": -10.8, "upper_mark_eV": -3.2}, "Ge 4p": {"electrons_per_atom": 3.3, "centre_eV": -3.07, "lower_mark_eV": -7.3, "upper_mark_eV": -0.9}, "Si 3p": {"electrons_per_atom": 3.3, "centre_eV": -2.69, "lower_mark_eV": -6.8, "upper_mark_eV": -0.7}}, "states_at_the_fermi_level_per_eV_per_atom": 0.39, "mean_states_per_eV_per_atom_in_ranges_from_the_fermi_level": {"−1.5 to 0 eV": 0.43, "−0.3 to 0 eV": 0.41, "0 to 0.3 eV": 0.33, "0 to 1.5 eV": 0.41}, "shares_at_the_fermi_level_percent": {"Si 3p": 39, "Sr 4d": 35, "Ge 4p": 12, "Ge 4s": 4, "the rest": 10}, "states_at_the_fermi_level_per_eV_per_atom_of_its_element": {"Sr 4d": 0.34, "Ge 4s": 0.075, "Ge 4p": 0.24, "Si 3p": 0.38}}, "structure": {"cell": {"a": 11.602, "b": 4.659, "c": 10.51, "beta": 114.19}, "sites": [["Sr", "4i", 0.1072, 0, 0.4093], ["Sr", "4i", 0.2817, 0, 0.8497], ["Ge", "4i", 0.4549, 0, 0.1875], ["Si", "4i", 0.0401, 0, 0.9154], ["Si", "4i", 0.3982, 0, 0.3891]], "relaxed_in": "r²SCAN", "starting_structure": "a calculated one from the Alexandria database"}, "ground_state": {"method": "r²SCAN", "program": "our DFT code", "energy_above_hull_meV_per_atom": 90, "magnetic_order": "none"}, "notes_on_the_results": {"notes": ["Within 1.5 eV of the Fermi level the density of states, per eV and atom and averaged over about 0.1 eV, is highest (0.65) at the lower end of that range. Within 1.5 eV of the Fermi level it is lowest (0.18) at −0.60 eV."]}, "run_times": {"this_property": ["Our DFT code, r²SCAN single point with density of states, 2 runs (10 atoms, 9×9×9 k-mesh, 16×16×16 k-mesh for the density of states): 2.0 min each on 16 vCPUs (AMD EPYC).", "Of these, the runs added for the analysis of the shells (methods run: r²SCAN) used 32 vCPU-minutes.", "Of these, the runs added for the analysis of the Fermi level (methods run: r²SCAN) used 32 vCPU-minutes.", "A calculation may also rest on runs that weren't added for it."]}}